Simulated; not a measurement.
{"formula": "Ca2HfO4", "space_group": "Pbam", "property": "thermal expansion", "method": {"name": "the quasi-harmonic approximation to first order (Grüneisen's relation), by finite displacements in r²SCAN", "program": "The DFT code for the forces and stresses, with our own scripts for the phonons and their sums", "known_error": "In our test of r²SCAN on 31 insulators without moments, mostly simple and all bonded in three dimensions, the mean coefficient near 300 K was typically 9% from the measured one, and nine in ten were within 20%, while the seven whose axes were compared, all uniaxial, were typically 1 × 10⁻⁶/K off along an axis and 4 at worst, which a crystal that expands more may exceed."}, "notes": ["The phonons are frozen waves at 6 special wavevectors, in supercells of up to 56 atoms, with the crystal pulled and pushed by up to 0.8%.", "The modes and the stiffness are kept as at 0 K, so above 300 K a real crystal's coefficient usually rises further than these do.", "The full quasi-harmonic approximation, which lets the crystal soften as it swells and here, as a simplification, takes each frequency as a straight line in the strain, tends to overshoot in insulators.", "The listed modes are at the volume of 0 K, and their Grüneisen parameters are for pressure from all sides. A single mode's is less sure than a group's, above all at a low frequency.", "Left out are defects, melting and other changes of phase, and any anharmonicity beyond the modes' shift with strain.", "A mean coefficient is over the directions, and at one temperature unless a range is named. The bulk moduli are Reuss's bound. Those at 0 and 300 K are the static lattice's at those temperatures' volumes, so they have only the softening that comes from swelling. The modes are grouped by frequency, and their Grüneisen parameters are weighted by heat capacity. Those, the thermal pressures and any compliances are at the volume of 0 K with zero-point motion, and the mean coefficient is the thermal pressure over three times the modulus there.", "Wavevectors q are in the reciprocal axes of the conventional cell.", "The values leave out spin–orbit coupling.", "The remaining notes are on the crystal's structure and ground state.", "The gap in r²SCAN is typically 20 to 30% too narrow, by our tests."], "caution": "The crystal's structure or ground state is in some doubt; see the notes after the results.", "values": {"mean_linear_expansion_at_300_K_1e-6_per_K": 9.8, "expansion_by_axis_at_300_K_1e-6_per_K": {"a": 10.7, "b": 9.9, "c": 8.7}, "thermal_pressure_by_axis_at_300_K_MPa_per_K": {"a": 4.2, "b": 3.5, "c": 4.1}, "compliances_at_0_K_per_TPa": {"S11": 4.62, "S22": 7.36, "S33": 3.9, "S12": -2.07, "S13": -0.33, "S23": -1.72}, "mean_linear_expansion_by_temperature_1e-6_per_K": {"100 K": 4.1, "200 K": 8.0, "300 K": 9.8, "400 K": 10.6, "500 K": 11.0, "700 K": 11.4, "1000 K": 11.6, "1300 K": 11.7}, "mean_linear_expansion_from_300_to_1000_K_1e-6_per_K": 11.1, "fully_quasi_harmonic_expansion_at_300_K_1e-6_per_K": 10.2, "mean_gruneisen_parameter_at_300_K": 1.52, "mean_frequency_by_third_of_the_modes_cm-1": {"lowest": 158, "middle": 317, "highest": 497}, "gruneisen_parameter_by_third_of_the_modes": {"lowest": 1.7, "middle": 1.6, "highest": 1.1}, "part_of_mean_expansion_by_third_of_the_modes_1e-6_per_K": {"lowest": 4.2, "middle": 3.6, "highest": 1.9}, "thermal_pressure_at_300_K_MPa_per_K": 3.8, "zero_point_swelling_percent_of_volume": 0.76, "volume_at_300_K_Å3_per_atom": 13.27, "density_at_300_K_g_per_cm3": 5.77, "static_bulk_modulus_GPa": 134, "bulk_modulus_at_0_K_GPa": 131, "bulk_modulus_at_300_K_GPa": 128, "heat_capacity_at_constant_pressure_at_300_K_J_per_K_mol_atoms": 20.3, "specific_heat_at_300_K_J_per_g_K": 0.441, "calculated_wavevectors": [{"at": "q = (0, 1/2, 0)", "percent_of_zone": 12.5, "modes_as_cm-1_and_gruneisen_parameter": [[57, 1.4], [57, 1.4], [59, 1.6], [59, 1.6], [86, 1.7], [86, 1.7], [133, 1.6], [133, 1.6], [170, 2.35], [170, 2.35], [180, 2.12], [180, 2.12], [183, 2.56], [183, 2.56], [245, 1.97], [245, 1.97], [275, 2.0], [275, 2.0], [280, 2.3], [280, 2.3], [322, 1.78], [322, 1.78], [351, 1.33], [351, 1.33], [359, 1.57], [359, 1.57], [367, 0.88], [367, 0.88], [379, 1.84], [379, 1.84], [421, 1.28], [421, 1.28], [439, 1.35], [439, 1.35], [473, 1.16], [473, 1.16], [536, 1.0], [536, 1.0], [612, 0.88], [612, 0.88], [656, 0.82], [656, 0.82]]}, {"at": "q = (1/2, 1/2, 0)", "percent_of_zone": 12.5, "modes_as_cm-1_and_gruneisen_parameter": [[66, 1.7], [66, 1.7], [90, 1.2], [90, 1.2], [112, 0.9], [112, 0.9], [128, 2.9], [128, 2.9], [152, 2.1], [152, 2.1], [165, 1.7], [165, 1.7], [198, 2.37], [198, 2.37], [260, 2.53], [260, 2.53], [265, 2.64], [265, 2.64], [265, 2.21], [265, 2.21], [296, 1.03], [296, 1.03], [335, 1.13], [335, 1.13], [369, 1.82], [369, 1.82], [375, 1.65], [375, 1.65], [404, 1.55], [404, 1.55], [424, 1.25], [424, 1.25], [438, 1.28], [438, 1.28], [448, 0.95], [448, 0.95], [565, 0.99], [565, 0.99], [590, 0.92], [590, 0.92], [653, 0.88], [653, 0.88]]}, {"at": "q = (0, 1/2, 1/4)", "percent_of_zone": 25.0, "modes_as_cm-1_and_gruneisen_parameter": [[83, 0.5], [83, 0.5], [101, 0.7], [101, 0.7], [148, 1.6], [148, 1.6], [160, 2.2], [160, 2.2], [191, 2.58], [191, 2.58], [214, 1.94], [214, 1.94], [236, 1.45], [236, 1.45], [253, 1.42], [253, 1.42], [274, 1.95], [274, 1.95], [282, 1.46], [282, 1.46], [316, 1.71], [316, 1.71], [328, 1.48], [328, 1.48], [358, 1.67], [358, 1.67], [381, 1.49], [381, 1.49], [418, 1.24], [418, 1.24], [431, 1.35], [431, 1.35], [451, 1.18], [451, 1.18], [460, 1.21], [460, 1.21], [523, 1.07], [523, 1.07], [575, 0.97], [575, 0.97], [639, 0.79], [639, 0.79]]}, {"at": "q = (1/2, 1/2, 1/4)", "percent_of_zone": 25.0, "modes_as_cm-1_and_gruneisen_parameter": [[96, 0.6], [96, 0.6], [124, 0.9], [124, 0.9], [133, 2.9], [133, 2.9], [151, 1.2], [151, 1.2], [190, 2.23], [190, 2.23], [232, 1.62], [232, 1.62], [236, 1.0], [236, 1.0], [262, 2.05], [262, 2.05], [265, 1.82], [265, 1.82], [282, 1.71], [282, 1.71], [316, 1.33], [316, 1.33], [339, 1.98], [339, 1.98], [366, 1.72], [366, 1.72], [394, 1.5], [394, 1.5], [419, 1.25], [419, 1.25], [429, 1.32], [429, 1.32], [432, 1.17], [432, 1.17], [456, 1.06], [456, 1.06], [540, 1.06], [540, 1.06], [549, 0.97], [549, 0.97], [635, 0.82], [635, 0.82]]}, {"at": "q = (0, 1/2, 1/2)", "percent_of_zone": 12.5, "modes_as_cm-1_and_gruneisen_parameter": [[93, 1.1], [93, 1.1], [139, 2.2], [139, 2.2], [150, 0.4], [150, 0.4], [165, 2.9], [165, 2.9], [201, 3.09], [201, 3.09], [241, 1.6], [241, 1.6], [266, 0.85], [266, 0.85], [276, 1.33], [276, 1.33], [282, 1.7], [282, 1.7], [292, 1.91], [292, 1.91], [300, 1.0], [300, 1.0], [332, 1.25], [332, 1.25], [366, 1.76], [366, 1.76], [405, 1.22], [405, 1.22], [412, 1.21], [412, 1.21], [418, 1.73], [418, 1.73], [450, 1.21], [450, 1.21], [496, 1.12], [496, 1.12], [502, 1.01], [502, 1.01], [522, 1.18], [522, 1.18], [629, 0.76], [629, 0.76]]}, {"at": "q = (1/2, 1/2, 1/2)", "percent_of_zone": 12.5, "modes_as_cm-1_and_gruneisen_parameter": [[90, 0.8], [90, 0.8], [138, 3.2], [138, 3.2], [149, 0.4], [149, 0.4], [184, 2.89], [184, 2.89], [193, 1.31], [193, 1.31], [237, 2.23], [237, 2.23], [266, 1.26], [266, 1.26], [269, 1.48], [269, 1.48], [292, 1.62], [292, 1.62], [298, 1.37], [298, 1.37], [304, 0.85], [304, 0.85], [338, 1.97], [338, 1.97], [365, 1.73], [365, 1.73], [406, 1.33], [406, 1.33], [406, 1.09], [406, 1.09], [440, 1.32], [440, 1.32], [475, 1.09], [475, 1.09], [481, 1.06], [481, 1.06], [485, 1.25], [485, 1.25], [508, 1.18], [508, 1.18], [624, 0.78], [624, 0.78]]}]}, "structure": {"cell": {"a": 5.709, "b": 9.847, "c": 3.263}, "sites": [["Ca", "4g", 0.0668, 0.3195, 0], ["Hf", "2b", 0, 0, 0.5], ["O", "4g", 0.2278, 0.0444, 0], ["O", "4h", 0.1378, 0.8065, 0.5]], "relaxed_in": "r²SCAN", "starting_structure": "a calculated one from the Materials Project"}, "ground_state": {"method": "r²SCAN", "program": "dft", "energy_above_hull_meV_per_atom": 3, "magnetic_order": "none"}, "notes_on_the_results": {"notes": ["As a check, a set that samples the zone more coarsely (2 special wavevectors, in supercells of up to 28 atoms) gives a mean coefficient of 10.2 × 10⁻⁶/K and a mean Grüneisen parameter of 1.58, both at 300 K. Along an axis the two sets' coefficients differ by up to 0.7 × 10⁻⁶/K. Both sets were chosen by the learned potentials PET-OMAD and PET-OMat, which give 10.8 and 11.2 × 10⁻⁶/K for the mean coefficient at 300 K, on structures that the potentials relaxed and DFT didn't.", "In the coarser set of wavevectors, the Grüneisen parameters of the groups of modes differ by up to 0.21, and their mean frequencies by up to 5%.", "No mode at these wavevectors has a negative Grüneisen parameter.", "In DFT the crystal has no imaginary mode at the wavevectors that were calculated for these numbers, near the volume that zero-point motion gives it. It is stable throughout the zone in the learned potentials PET-OMAD and PET-OMat, on structures that the potentials relaxed and DFT didn't. But in the learned potential PET-MAD, which relaxes the structure in place of DFT, the crystal has an imaginary mode of 28i cm⁻¹ at rest or under a slight strain. None of the distortions that DFT tried, which a separate search in learned potentials chose and which were frozen in with nothing relaxed, lowers its energy by as much as 0.3 meV per atom. If it has a very soft mode after all, so few wavevectors miss what that adds.", "A separate calculation of its harmonic spectrum, by frozen waves, found no imaginary mode at its own wavevectors.", "The remaining notes are on the crystal's structure and ground state.", "Learned potentials relaxed some other structures of this formula and put them higher, and DFT didn't calculate them, so one may still be lower."]}, "run_times": {"this_property": ["The learned potential PET-OMAD, relaxation, and quasi-harmonic phonons in supercells (14-atom unit cell): 3.1 min on 4 vCPUs (Intel Xeon).", "The learned potential PET-MAD, relaxation, and quasi-harmonic phonons in supercells (14-atom unit cell): 2.5 min on 4 vCPUs (Intel Xeon).", "The learned potential PET-OMat, relaxation, and quasi-harmonic phonons in supercells (14-atom unit cell): 1.7 min on 4 vCPUs (Intel Xeon).", "The learned potential PET-MAD, search for soft phonons and shears in small supercells, with nothing relaxed (14-atom unit cell, 8 irreducible q-points): 28 s on 4 vCPUs (AMD EPYC).", "The learned potential PET-OMat, search for soft phonons and shears in small supercells, with nothing relaxed (14-atom unit cell, 8 irreducible q-points): 21 s on 4 vCPUs (AMD EPYC).", "r²SCAN single point, 2 runs (28 atoms): 8 s (120 k-points) and 13 s (140 k-points) on 16 vCPUs (AMD EPYC).", "r²SCAN single point, 21 runs (14 atoms): from 9 s to 24 s (both of those: 112 k-points) on 4 vCPUs, summing to 5.2 min.", "r²SCAN single point, 75 runs: from 17 s (56 atoms, 18 k-points) to 63 s (56 atoms, 16 k-points) on 16 vCPUs, summing to 38 min.", "r²SCAN single point, 171 runs: from 16 s (14 atoms, 112 k-points) to 78 s (28 atoms, 24 k-points) on 4 vCPUs, summing to 2.2 h.", "Together these used 20 vCPU-hours."]}}